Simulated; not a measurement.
{"formula": "NH4GaF4", "space_group": "I4/mcm", "property": "phonon spectrum", "method": {"name": "harmonic phonons by finite displacements in r²SCAN+rVV10", "program": "Our DFT code for the forces and phonopy 4.13 for the interpolation, with our own scripts for the force constants and sums", "known_error": "In our tests of r²SCAN, 11 of 136 crystals with a measured structure had an imaginary mode, and in 7 crystals whose lowest mode was at 20i to 73i cm⁻¹, VASP's lay within 9 cm⁻¹ of it."}, "notes": ["The force constants are from frozen waves at 4 distinct wavevectors, on a superlattice that is at least 10 Å across.", "The LO–TO splitting is from Born charges and ε∞ found by perturbation theory in our DFT code with r²SCAN.", "The optical frequencies at Γ are without the shift of the longitudinal modes.", "The zone's boundary is listed only where a wave doubles the cell.", "The dispersion's lines are in the reciprocal axes of the conventional cell, and run from Γ up to the wave that doubles the primitive cell. A point with * is interpolated, which is least sure for the lowest branches, and can make a real mode imaginary. At ζ = 0 the longitudinal modes have their shift for that direction.", "A negative frequency is an imaginary one.", "Wavevectors q are in the reciprocal axes of the conventional cell.", "The remaining notes are on the crystal's structure and ground state.", "A real form can lie above another if it is made at high pressure or temperature. DFT can also misrank two forms, as r²SCAN puts rutile above anatase, and hcp Co above bcc.", "The gap in r²SCAN+rVV10 is typically 20 to 30% too narrow, by our tests."], "caution": "Some of these results are doubtful; see the notes after them.", "structure": {"cell": {"a": 5.218, "c": 12.646}, "sites": [["N", "4b", 0, 0.5, 0.25], ["H", "16l", 0.1123, 0.6123, 0.2026], ["Ga", "4c", 0, 0, 0], ["F", "8f", 0, 0, 0.1452], ["F", "8h", 0.1825, 0.6825, 0]], "relaxed_in": "r²SCAN+rVV10", "starting_structure": "a calculated one from the Materials Project"}, "values": {"has_imaginary_modes": true, "most_imaginary_frequency_cm-1": -449, "most_imaginary_at": "q = (1/2, 1/2, 0)", "highest_frequency_cm-1": 3498, "optical_frequencies_at_gamma_cm-1": [-445, -389, -128, -128, -90, -90, 32, 32, 135, 135, 135, 145, 176, 176, 192, 195, 196, 196, 220, 236, 236, 252, 252, 282, 282, 307, 338, 338, 342, 344, 344, 417, 430, 540, 544, 544, 563, 581, 630, 1381, 1381, 1390, 1390, 1465, 1539, 1577, 1678, 1723, 1793, 3363, 3379, 3458, 3458, 3460, 3460, 3470, 3479], "highest_longitudinal_frequency_at_gamma_cm-1": 3498, "frequencies_at_zone_boundary_cm-1": {"q = (1/2, 1/2, 0)": [-449, -449, -104, -100, -75, 41, 74, 74, 80, 99, 129, 129, 154, 166, 177, 183, 188, 197, 199, 205, 205, 210, 226, 231, 252, 255, 267, 283, 289, 303, 338, 340, 397, 400, 421, 460, 536, 536, 560, 590, 593, 600, 1397, 1404, 1423, 1425, 1501, 1505, 1593, 1593, 1754, 1759, 3370, 3371, 3464, 3466, 3468, 3468, 3469, 3470], "q = (0, 0, 1)": [-446, -392, -120, -120, -111, -111, 25, 25, 58, 58, 100, 136, 142, 142, 148, 148, 188, 194, 196, 206, 206, 224, 242, 242, 250, 250, 285, 285, 321, 323, 323, 342, 357, 357, 430, 449, 524, 544, 544, 560, 632, 638, 1380, 1380, 1390, 1390, 1486, 1538, 1577, 1679, 1726, 1793, 3363, 3379, 3458, 3458, 3459, 3459, 3469, 3497], "q = (1/2, 0, 1/2)": [-434, -434, -82, -82, -69, -69, 44, 44, 88, 88, 109, 109, 140, 140, 151, 151, 201, 201, 212, 212, 240, 240, 251, 251, 274, 274, 289, 289, 303, 303, 304, 304, 351, 351, 457, 457, 496, 496, 581, 581, 624, 624, 1396, 1396, 1400, 1400, 1507, 1507, 1619, 1619, 1755, 1755, 3370, 3370, 3461, 3461, 3465, 3465, 3473, 3473]}, "dispersion_cm-1": {"(ζ, 0, 0)": {"ζ = 0": [-445, -389, -128, -128, -90, 0, 0, 0, 32, 32, 96, 135, 135, 136, 145, 176, 192, 195, 196, 196, 196, 220, 236, 236, 251, 282, 282, 307, 311, 338, 338, 342, 344, 373, 417, 430, 540, 544, 563, 581, 599, 630, 1381, 1389, 1389, 1414, 1465, 1539, 1577, 1678, 1723, 1793, 3363, 3379, 3458, 3458, 3460, 3470, 3473, 3479], "ζ = 1/2*": [-435, -432, -105, -87, -73, -19, 59, 61, 76, 102, 105, 120, 125, 126, 153, 161, 199, 205, 211, 214, 236, 245, 246, 259, 265, 280, 290, 291, 294, 298, 307, 311, 346, 356, 440, 480, 496, 496, 561, 594, 622, 627, 1395, 1397, 1399, 1401, 1504, 1509, 1618, 1620, 1753, 1757, 3370, 3370, 3461, 3462, 3464, 3467, 3471, 3475], "ζ = 11/12*": [-446, -394, -118, -117, -110, -108, 20, 32, 63, 64, 97, 129, 147, 147, 148, 149, 187, 188, 195, 207, 209, 219, 243, 251, 252, 253, 284, 285, 321, 321, 322, 340, 356, 357, 433, 450, 509, 543, 559, 561, 632, 635, 1381, 1382, 1390, 1391, 1486, 1537, 1578, 1677, 1727, 1791, 3363, 3379, 3458, 3459, 3459, 3459, 3469, 3496], "ζ = 1": [-446, -392, -120, -120, -111, -111, 25, 25, 58, 58, 100, 136, 142, 142, 148, 148, 188, 194, 196, 206, 206, 224, 242, 242, 250, 250, 285, 285, 321, 323, 323, 342, 357, 357, 430, 449, 524, 544, 544, 560, 632, 638, 1380, 1380, 1390, 1390, 1486, 1538, 1577, 1679, 1726, 1793, 3363, 3379, 3458, 3458, 3459, 3459, 3469, 3497]}, "(ζ, ζ, 0)": {"ζ = 0": [-445, -389, -128, -128, -90, 0, 0, 0, 32, 32, 96, 135, 135, 136, 145, 176, 192, 195, 196, 196, 196, 220, 236, 236, 251, 282, 282, 307, 311, 338, 338, 342, 344, 373, 417, 430, 540, 544, 563, 581, 599, 630, 1381, 1389, 1389, 1414, 1465, 1539, 1577, 1678, 1723, 1793, 3363, 3379, 3458, 3458, 3460, 3470, 3473, 3479], "ζ = 1/4*": [-448, -420, -123, -111, -68, -1, 54, 60, 68, 100, 120, 125, 131, 150, 153, 164, 173, 189, 210, 218, 218, 238, 240, 241, 277, 283, 284, 287, 294, 295, 300, 338, 359, 388, 420, 475, 497, 540, 562, 585, 608, 622, 1392, 1392, 1402, 1419, 1485, 1523, 1587, 1641, 1737, 1775, 3367, 3374, 3461, 3461, 3464, 3468, 3472, 3475], "ζ = 1/2": [-449, -449, -104, -100, -75, 41, 74, 74, 80, 99, 129, 129, 154, 166, 177, 183, 188, 197, 199, 205, 205, 210, 226, 231, 252, 255, 267, 283, 289, 303, 338, 340, 397, 400, 421, 460, 536, 536, 560, 590, 593, 600, 1397, 1404, 1423, 1425, 1501, 1505, 1593, 1593, 1754, 1759, 3370, 3371, 3464, 3466, 3468, 3468, 3469, 3470]}, "(0, 0, ζ)": {"ζ = 0": [-445, -389, -128, -128, -90, -90, 0, 0, 0, 32, 32, 135, 135, 145, 176, 176, 192, 195, 196, 196, 216, 220, 236, 236, 251, 251, 282, 282, 319, 338, 338, 342, 344, 344, 417, 430, 540, 544, 544, 581, 628, 630, 1381, 1381, 1389, 1389, 1486, 1539, 1577, 1678, 1723, 1793, 3363, 3379, 3458, 3458, 3460, 3460, 3470, 3498], "ζ = 1/2*": [-446, -391, -125, -125, -101, -101, -22, -22, 53, 53, 66, 136, 136, 140, 163, 163, 191, 194, 203, 203, 206, 223, 239, 239, 251, 251, 284, 284, 320, 329, 329, 342, 352, 352, 430, 433, 531, 544, 544, 571, 631, 634, 1380, 1380, 1390, 1390, 1486, 1538, 1577, 1678, 1724, 1793, 3363, 3379, 3458, 3458, 3459, 3459, 3469, 3498], "ζ = 1": [-446, -392, -120, -120, -111, -111, 25, 25, 58, 58, 100, 136, 142, 142, 148, 148, 188, 194, 196, 206, 206, 224, 242, 242, 250, 250, 285, 285, 321, 323, 323, 342, 357, 357, 430, 449, 524, 544, 544, 560, 632, 638, 1380, 1380, 1390, 1390, 1486, 1538, 1577, 1679, 1726, 1793, 3363, 3379, 3458, 3458, 3459, 3459, 3469, 3497]}}, "density_of_states": {"bin_width_cm-1": 200, "percent_of_modes": [20, 27, 10, 3, 0, 0, 4, 7, 5, 0, 0, 0, 0, 0, 0, 0, 3, 10], "percent_imaginary": 9.7}, "mean_frequency_cm-1": null, "zero_point_energy_meV_per_atom": null, "vibrational_entropy_J_per_K_mol_atoms": null, "isochoric_heat_capacity_J_per_K_mol_atoms": null}, "ground_state": {"method": "r²SCAN+rVV10", "program": "our DFT code", "energy_above_hull_meV_per_atom": 26, "magnetic_order": "none"}, "notes_on_the_results": {"notes": ["There are imaginary modes at 4 of the 4 wavevectors that were calculated. The lowest calculated mode is 449i cm⁻¹ at q = (1/2, 1/2, 0). It has 99% of its kinetic energy on H, and moves the atoms mostly perpendicular to c. H moves furthest. So the crystal would distort at 0 K, unless zero-point motion prevents it. Heat can make such a structure stable, which harmonic phonons can't show.", "The sums over the modes don't count as values, since they need every mode to be real. With every imaginary mode, which is 9.7% of all, taken as a real one of the same size, the sums over the zone give a mean frequency of 905 cm⁻¹, a zero-point energy of 168.4 meV per atom, and at 298 K an entropy of 18.3 and a heat capacity of 14.9 J/(K·mol of atoms). The lowest gap in the spectrum runs from 400 to 417 cm⁻¹.", "The remaining notes are on the crystal's structure and ground state.", "The crystal lies 26 meV per atom above another structure of this formula, one built by analogy with a form of NH₄AlF₄, in space group P4_2/mbc."]}, "run_times": {"this_property": ["Our DFT code, r²SCAN+rVV10 single point (20 atoms, 72 k-points): 5 s on 4 vCPUs (AMD EPYC).", "Our DFT code, r²SCAN+rVV10 single point, 45 runs: from 4 s (20 atoms, 72 k-points) to 17 s (40 atoms, 36 k-points) on 16 vCPUs, summing to 6.3 min.", "Our DFT code, r²SCAN DFPT permittivity and Born charges with their ground state (20 atoms, 75 k-points, further k-points of its own for the field's response): 6 s on 16 vCPUs (AMD EPYC).", "phonopy, phonon spectrum and thermal properties from given force constants (20 atoms): 26 s on 4 vCPUs (Intel Xeon).", "phonopy, phonon density of states from given force constants (20 atoms): 9 s on 4 vCPUs (Intel Xeon).", "phonopy, phonon dispersion from given force constants (20 atoms): 2 s on 4 vCPUs (Intel Xeon).", "Together these used 1.8 vCPU-hours."]}}